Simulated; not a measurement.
{"subject": "Diffusion of Nb in place of Rh, with one Rh vacancy, along the Σ5 (310)[001] symmetric tilt boundary of RhAl (CsCl type)", "series": ["Vacancies, alone or with a guest, diffusing along the Σ5 (310)[001] symmetric tilt boundary of RhAl (CsCl type), in which the moving element changes", "Diffusion of Nb in place of Rh, with one Rh vacancy, along grain boundaries of RhAl (CsCl type), in which the boundary changes"], "method": "Plane-wave PAW r²SCAN, at a cutoff of 450 eV, with no spin–orbit coupling, zero-point energy, tunnelling or entropy. The periodic cell has 156 sites and one defect, 8.9 Å from its images. Its size is fixed, as are the atoms at its second boundary, 12.7 Å away. The perfect crystal's cell has 128 sites, and meshes that are about as dense. The perfect crystal's lowest form was also relaxed in r²SCAN in a cell of 432 sites. That changes its lowest energy by -0.15 eV in r²SCAN, and the segregation energies count from there. PBEsol and RPBE take r²SCAN's change. The perfect crystal's barriers are still the smaller cell's. A learned potential proposed the defect's forms and the hops between them, some of several atoms at once, within about 4.5 Å of the boundary. An optimiser of ours then relaxed on r²SCAN's forces the forms that might be lowest, and the forms and saddles of the lowest routes, aiming at 0.03 eV/Å, on 5 k-points and with a Gaussian smearing of 0.25 eV. Those runs had no spin. It passed by those of the host's hops that the potential, corrected by the case's DFT results, put about 0.3 eV or more under their route's top. Hops in which atoms pass from site to site in a ring round the cell, or that take an antisite about half its width from the rest of the defect, were left out. Each relaxed hop was traced from end to end, in steps that move no atom by more than about 1 Å, so a short one may have no points but its ends and its top. No frequencies were calculated. Each energy is a single point on 27 k-points, with a search for lower electronic states, extrapolated from a smearing of 0.15 eV. There the program solves a few k-points and interpolates to the rest, and the search's trials take a coarser mesh. The other methods are such single points on r²SCAN's deciding structures, on 27 k-points, scaled to their own volume of RhAl: PBEsol (360 eV, lengths × 0.9977) and RPBE (360 eV, lengths × 1.0142). Lengths, charges and moments are r²SCAN's. A route is a chain of hops that carries Nb on without end, at least partly along the named direction, and its migration barrier is its highest point over that defect's lowest form. A guest and its vacancy or extra atom travel together, within about half the cell's width, so routes on which they part are left out. Of the host's atoms only Rh was sent from site to site, so forms and routes with antisites weren't sought, though any that turned up count. They could raise or lower the barrier. Each migration barrier counts from the lowest state in its own cell, so where the boundary binds the mover it can have a higher one than the crystal and still carry more.", "known_errors": "In random cases without a gap, a second search, twice as hard and on another potential, changed the easiest direction's value by 0.03 eV on average (2% of the mean value), and by over 0.1 eV in 4 of 32, and the other direction's by 0.02 eV on average (1% of the mean value), and by over 0.1 eV in 3 of 32. In tests, mostly of metals' grain boundaries, a new search in a cell of about twice the area changed the easiest direction's value by 0.15 eV on average (8% of the mean value), and by over 0.1 eV in 7 of 12, and the other direction's by 0.13 eV on average (6% of the mean value), and by over 0.1 eV in 3 of 11. One ordered boundary or interface at 0 K isn't a real one, which is more disordered and has many routes. ", "lab_check": "Too few measurements could be compared to pass or fail our migration barriers in conducting compounds. The mean error of r²SCAN was 1.56 eV for 3 loosely measured activation energies of guests in films of TiN (205% of their size, with all of ours too high). Such measurements disagree widely, and a film may have open gaps between its grains.", "clean_boundary": {"method": "r²SCAN", "crystal": "CsCl type", "sigma": 5, "disorientation_deg": 36.87, "energy_J_m2": 1.503, "excess_volume_A": 0.47, "work_of_separation_J_m2": 3.5, "roomiest_hole_radius_A": 2.24, "roomiest_hole_radius_in_the_bulk_A": 1.67, "repeat_in_coincidence_cells": 1, "found_by": "A search of 1,000 trials on interatomic potentials, ranked by the learned PET-MAD, varied the grains' slide, the boundary's number of atoms and its repeat, at the crystal's composition. r²SCAN relaxed the lowest candidates, and this is the lowest of those that ended soundly, or the simplest that ties with it."}, "doubts": ["Some of these results are doubtful; see the notes after them."], "in_the_perfect_crystal": [{"defect": "Nb in place of Rh, with one Rh vacancy", "searched": {"PET-MAD": {"starts": 20, "forms": 4, "paths": 12}, "r²SCAN": {"forms": 2, "paths": 2}}, "forms": [{"form": "A", "Nb": {"neighbours_A": {"Al": [2.64, 2.64, 2.64, 2.64, 2.64, 2.64, 2.66, 2.66], "Rh": [2.97, 2.98, 3.01, 3.01, 3.04, 3.05]}, "next_atom_beyond_those_A": 4.2, "Voronoi_volume_A3": 14.1, "from_the_nearest_Rh_site_A": 0.05, "Bader_charge_e": -0.39, "moment_muB": 1.21}, "emptiest_Rh_site_before_it_was_emptied": {"neighbours_A": {"Al": [2.58, 2.58, 2.58, 2.58, 2.58, 2.58, 2.58, 2.58], "Rh": [2.98, 2.98, 2.98, 2.98, 2.98, 2.98]}, "next_atom_beyond_those_A": 4.21, "Voronoi_volume_A3": 13.2}, "nearest_atom_to_that_site_now_A": 2.44, "Nb_to_that_A": 4.16, "over_the_lowest_form_eV": {"r²SCAN": 0.0}}, {"form": "B", "Nb": {"neighbours_A": {"Al": [2.62, 2.62, 2.62, 2.62, 2.63, 2.63, 2.63, 2.63], "Rh": [2.99, 2.99, 3.0, 3.0, 3.0]}, "next_atom_beyond_those_A": 4.21, "Voronoi_volume_A3": 14.0, "from_the_nearest_Rh_site_A": 0.02, "Bader_charge_e": -1.05, "moment_muB": 0.96}, "emptiest_Rh_site_before_it_was_emptied": {"neighbours_A": {"Al": [2.58, 2.58, 2.58, 2.58, 2.58, 2.58, 2.58, 2.58], "Rh": [2.98, 2.98, 2.98, 2.98, 2.98, 2.98]}, "next_atom_beyond_those_A": 4.21, "Voronoi_volume_A3": 13.2}, "nearest_atom_to_that_site_now_A": 2.48, "Nb_to_that_A": 3.0, "over_the_lowest_form_eV": {"r²SCAN": 0.83}}], "main_hops": [{"hop": 1, "between_forms": ["B", "B"], "atoms_that_move_A": [["Nb", 3.02]], "Nb_at_the_top": {"neighbours_A": {"Al": [2.45, 2.45, 2.45, 2.45]}, "next_atom_beyond_those_A": 3.32, "Voronoi_volume_A3": 17.9, "Bader_charge_e": -0.45, "moment_muB": 0.65}, "top_over_its_two_ends_eV": {"r²SCAN": [1.72, 1.72]}, "top_over_the_lowest_form_eV": {"r²SCAN": 2.55}}, {"hop": 2, "between_forms": ["A", "B"], "atoms_that_move_A": [["Rh", 3.05]], "Rh_at_the_top": {"neighbours_A": {"Al": [2.32, 2.32, 2.34, 2.34]}, "next_atom_beyond_those_A": 3.26, "Voronoi_volume_A3": 17.0, "Bader_charge_e": -1.77, "moment_muB": 0.01}, "top_over_its_two_ends_eV": {"r²SCAN": [3.73, 2.9]}, "top_over_the_lowest_form_eV": {"r²SCAN": 3.73}}], "lowest_route_in_any_direction": {"hops_in_a_repeat": 5, "repeat_A": 2.98, "highest_hop": 2, "migration_barrier_eV": {"r²SCAN": 3.73, "PBEsol": 3.55, "RPBE": 3.2}}}], "at_the_boundary": [{"defect": "Nb in place of Rh, with one Rh vacancy", "searched": {"PET-MAD": {"starts": 91, "forms": 99, "paths": 293}, "r²SCAN": {"forms": 31, "paths": 20, "further_tops_looked_at": 9}}, "forms": [{"form": "A", "Nb": {"height_A": 0.0, "neighbours_A": {"Al": [2.69, 2.7, 2.71, 2.72, 2.88, 2.89, 2.89, 2.9], "Rh": [2.83, 2.84, 3.02, 3.03, 3.31, 3.31]}, "next_atom_beyond_those_A": 4.1, "Voronoi_volume_A3": 16.3, "from_the_nearest_Rh_site_A": 0.44}, "emptiest_Rh_site_before_it_was_emptied": {"height_A": 1.29, "neighbours_A": {"Al": [2.47, 2.47, 2.51, 2.51, 2.69, 2.69], "Rh": [2.59, 2.89, 2.92, 2.98, 2.98]}, "next_atom_beyond_those_A": 3.3, "Voronoi_volume_A3": 14.3}, "nearest_atom_to_that_site_now_A": 2.36, "Nb_to_that_A": 4.15, "over_the_lowest_form_eV": {"r²SCAN": 0.0}}, {"form": "B", "Nb": {"height_A": 0.45, "neighbours_A": {"Al": [2.73, 2.73, 2.77, 2.78, 3.05, 3.06, 3.22, 3.22], "Rh": [3.0, 3.08, 3.09, 3.3, 3.41, 3.41]}, "next_atom_beyond_those_A": 3.58, "Voronoi_volume_A3": 19.2, "from_the_nearest_Rh_site_A": 0.86, "moment_muB": 1.04}, "emptiest_Rh_site_before_it_was_emptied": {"height_A": 1.29, "neighbours_A": {"Al": [2.47, 2.47, 2.51, 2.51, 2.69, 2.69], "Rh": [2.59, 2.89, 2.92, 2.98, 2.98]}, "next_atom_beyond_those_A": 3.3, "Voronoi_volume_A3": 14.3}, "nearest_atom_to_that_site_now_A": 1.75, "Nb_to_that_A": 1.75, "over_the_lowest_form_eV": {"r²SCAN": 0.11}}, {"form": "C", "Nb": {"height_A": 0.93, "neighbours_A": {"Rh": [2.34, 2.8, 3.0, 3.01, 3.08, 3.18], "Al": [2.7, 2.74, 2.78, 2.79, 2.84, 2.87]}, "next_atom_beyond_those_A": 3.5, "Voronoi_volume_A3": 16.2, "from_the_nearest_Rh_site_A": 0.41}, "emptiest_Rh_site_before_it_was_emptied": {"height_A": 1.29, "neighbours_A": {"Al": [2.47, 2.47, 2.51, 2.51, 2.69, 2.69], "Rh": [2.59, 2.89, 2.92, 2.98, 2.98]}, "next_atom_beyond_those_A": 3.3, "Voronoi_volume_A3": 14.3}, "nearest_atom_to_that_site_now_A": 2.38, "Nb_to_that_A": 3.64, "over_the_lowest_form_eV": {"r²SCAN": 0.72}}, {"form": "D", "Nb": {"height_A": 3.08, "neighbours_A": {"Rh": [2.56, 3.0, 3.01, 3.1, 3.18], "Al": [2.61, 2.61, 2.68, 2.68, 2.69, 2.69, 2.85, 2.85]}, "next_atom_beyond_those_A": 3.81, "Voronoi_volume_A3": 14.6, "from_the_nearest_Rh_site_A": 0.43}, "emptiest_Rh_site_before_it_was_emptied": {"height_A": 2.08, "neighbours_A": {"Al": [2.53, 2.53, 2.57, 2.57, 2.61, 2.61, 2.73, 2.73], "Rh": [2.89, 2.98, 2.98, 3.02, 3.04]}, "next_atom_beyond_those_A": 4.15, "Voronoi_volume_A3": 13.9}, "nearest_atom_to_that_site_now_A": 2.48, "Nb_to_that_A": 3.43, "over_the_lowest_form_eV": {"r²SCAN": 2.5}}, {"form": "E", "Nb": {"height_A": 2.28, "neighbours_A": {"Al": [2.51, 2.91, 3.03, 3.04, 3.06, 3.06], "Rh": [2.55, 2.56, 2.56, 2.57, 2.67, 2.7, 2.91, 2.91]}, "next_atom_beyond_those_A": 4.1, "Voronoi_volume_A3": 13.9, "from_the_nearest_Rh_site_A": 2.46}, "antisites": ["Nb on Al, 4.9 Å from the empty site"], "atoms_between_sites": ["Al"], "element_of_the_empty_site": "Rh", "emptiest_Rh_site_before_it_was_emptied": {"height_A": 3.06, "neighbours_A": {"Al": [2.5, 2.5, 2.57, 2.57, 2.62, 2.62, 2.64, 2.64], "Rh": [2.92, 2.98, 2.98, 2.98, 3.02, 3.15]}, "next_atom_beyond_those_A": 4.17, "Voronoi_volume_A3": 13.3}, "nearest_atom_to_that_site_now_A": 2.28, "Nb_to_that_A": 4.87, "host_atoms_well_off_their_sites": 1, "over_the_lowest_form_eV": {"r²SCAN": 2.8}}], "main_hops": [{"hop": 1, "between_forms": ["B", "C"], "atoms_that_move_A": [["Rh", 3.05], ["Nb", 1.38]], "Nb_at_the_top": {"height_A": 0.66, "neighbours_A": {"Rh": [2.38, 2.87, 3.06, 3.07, 3.19], "Al": [2.72, 2.75, 2.77, 2.9, 2.93, 2.95]}, "next_atom_beyond_those_A": 3.33, "Voronoi_volume_A3": 17.0, "moment_muB": 0.36}, "top_over_its_two_ends_eV": {"r²SCAN": [1.71, 1.1]}, "top_over_the_lowest_form_eV": {"r²SCAN": 1.82}}, {"hop": 2, "between_forms": ["one that isn't listed", "D"], "atoms_that_move_A": [["Nb", 3.66]], "Nb_at_the_top": {"height_A": 2.55, "neighbours_A": {"Al": [2.47, 2.47, 2.49, 2.49]}, "next_atom_beyond_those_A": 3.29, "Voronoi_volume_A3": 19.3, "moment_muB": 0.65}, "top_over_the_lowest_form_eV": {"r²SCAN": 4.72}}, {"hop": 3, "between_forms": ["one that isn't listed", "one that isn't listed"], "atoms_that_move_A": [["Rh", 3.25]], "Rh_at_the_top": {"height_A": 1.52, "neighbours_A": {"Al": [2.35, 2.35, 2.39, 2.4]}, "next_atom_beyond_those_A": 3.2, "Voronoi_volume_A3": 18.4}, "top_over_the_lowest_form_eV": {"r²SCAN": 4.75}}, {"hop": 4, "between_forms": ["one that isn't listed", "one that isn't listed"], "atoms_that_move_A": [["Rh", 3.07]], "Rh_at_the_top": {"height_A": 0.04, "neighbours_A": {"Al": [2.28, 2.28, 2.28, 2.28], "Nb": [2.61]}, "next_atom_beyond_those_A": 3.1, "Voronoi_volume_A3": 16.0}, "top_over_the_lowest_form_eV": {"r²SCAN": 4.79}}, {"hop": 5, "between_forms": ["D", "E"], "atoms_that_move_A": [["Rh", 2.95], ["Nb", 2.18], ["Al", 1.84]], "Nb_at_the_top": {"height_A": 2.37, "neighbours_A": {"Rh": [2.44, 2.52, 2.52, 2.67, 2.91, 2.91], "Al": [2.5, 2.8, 2.82]}, "next_atom_beyond_those_A": 3.14, "Voronoi_volume_A3": 14.8}, "top_over_its_two_ends_eV": {"r²SCAN": [2.3, 2.0]}, "top_over_the_lowest_form_eV": {"r²SCAN": 4.8}}], "lowest_route_along_[001]": {"hops_in_a_repeat": 5, "repeat_A": {"[001]": 2.98, "[1-30]": 0.0}, "highest_hop": 1, "migration_barrier_eV": {"r²SCAN": 1.82, "PBEsol": 1.74, "RPBE": 1.62}}, "lowest_route_along_[1-30]": {"hops_in_a_repeat": 27, "repeat_A": {"[001]": 0.0, "[1-30]": 9.42}, "highest_hop": 5, "migration_barrier_eV": {"r²SCAN": 4.8, "PBEsol": 4.8, "RPBE": 4.32}}}], "result": {"in the perfect crystal": {"migration_barrier_eV": {"r²SCAN": 3.73, "PBEsol": 3.55, "RPBE": 3.2}}, "along [001]": {"migration_barrier_eV": {"r²SCAN": 1.82, "PBEsol": 1.74, "RPBE": 1.62}}, "along [1-30]": {"migration_barrier_eV": {"r²SCAN": 4.8, "PBEsol": 4.8, "RPBE": 4.32}}, "segregation_energy_eV_negative_if_bound": {"r²SCAN": -1.79, "PBEsol": -1.75, "RPBE": -1.61}, "easiest_top_over_the_lowest_state_in_the_perfect_crystal_eV": {"r²SCAN": 0.04, "PBEsol": -0.01, "RPBE": 0.0}, "easiest_direction_less_the_perfect_crystal_eV": {"r²SCAN": -1.91, "PBEsol": -1.81, "RPBE": -1.59}, "agreement": "The methods agree on the sign. In r²SCAN, PBEsol and RPBE the migration barrier is lower along the boundary. They span 0.32 eV, or 17% of the largest.", "with_the_segregation_energy_counted": {"about": "That difference plus the segregation energy is the change in the activation energy of the flux that this defect carries, while it's dilute and in equilibrium with the perfect crystal. A strongly bound one soon fills its sites, and then gains less. Another defect may carry more.", "easiest_direction_less_the_perfect_crystal_eV": {"r²SCAN": -3.7, "PBEsol": -3.56, "RPBE": -3.2}, "agreement": "The methods agree on the sign. In r²SCAN, PBEsol and RPBE that flux has a lower activation energy along the boundary. They span 0.50 eV, or 14% of the largest."}, "log10_rates": {"about": "The common logarithm of (kT/h) exp(−E/kT), per second, with that migration barrier as E. The prefactor is assumed, and entropies and correlation are left out, so it may be off by a few powers of ten. It's for a defect that is already there.", "at_100_C": {"easiest direction": {"r²SCAN": -11.7, "PBEsol": -10.6, "RPBE": -9.0, "spread": 2.7}, "perfect crystal": {"r²SCAN": -37.5, "PBEsol": -35.1, "RPBE": -30.3, "spread": 7.2}}, "at_400_C": {"easiest direction": {"r²SCAN": -0.5, "PBEsol": 0.1, "RPBE": 1.0, "spread": 1.5}, "perfect crystal": {"r²SCAN": -14.8, "PBEsol": -13.4, "RPBE": -10.8, "spread": 4.0}}}}, "structures": {"of": "Nb in place of Rh, with one Rh vacancy, at the boundary, relaxed in r²SCAN", "cell_A": [[8.9356, 0.0, 0.0], [0.0, 9.419, 0.0], [0.0, 0.0, 25.4271]], "boundary_at_z_A": 12.71, "symbols": "Al Al Al Al Al Al Al Al Al Al Al Al Al Al Al Rh Rh Rh Rh Rh Rh Rh Rh Rh Al Al Al Al Al Al Al Al Al Al Al Al Al Al Al Al Al Al Al Al Al Al Al Al Al Al Al Al Al Al Al Al Al Al Al Al Al Al Al Al Al Al Al Al Al Al Al Al Al Al Al Al Al Al Al Al Al Al Al Al Al Al Al Rh Rh Rh Rh Rh Rh Rh Rh Rh Rh Rh Rh Rh Rh Rh Rh Rh Rh Rh Rh Rh Rh Rh Rh Rh Rh Rh Rh Rh Rh Rh Rh Rh Rh Rh Rh Rh Rh Rh Rh Rh Rh Rh Rh Rh Rh Rh Rh Rh Rh Rh Rh Rh Rh Rh Rh Rh Rh Rh Rh Rh Rh Rh Rh Rh Rh Rh Nb", "lowest_form_A": [[1.49, 8.92, 0.0], [1.49, 6.07, 1.3], [1.49, 3.24, 1.94], [1.49, 3.24, 23.49], [1.49, 6.07, 24.12], [4.47, 8.92, 0.0], [4.47, 6.07, 1.3], [4.47, 3.24, 1.94], [4.47, 3.24, 23.49], [4.47, 6.07, 24.12], [7.45, 8.92, 0.0], [7.45, 6.07, 1.3], [7.45, 3.24, 1.94], [7.45, 3.24, 23.49], [7.45, 6.07, 24.12], [0.0, 4.36, 0.0], [0.0, 1.32, 1.29], [0.0, 1.32, 24.13], [2.98, 4.36, 0.0], [2.98, 1.32, 1.29], [2.98, 1.32, 24.13], [5.96, 4.36, 0.0], [5.96, 1.32, 1.29], [5.96, 1.32, 24.13], [1.49, 0.45, 3.06], [1.49, 7.06, 3.97], [1.49, 4.2, 4.95], [1.49, 1.42, 5.89], [1.49, 8.01, 6.84], [1.49, 5.22, 7.76], [1.49, 2.37, 8.75], [1.53, 8.96, 9.73], [1.61, 6.24, 10.67], [1.46, 3.38, 11.41], [1.45, 0.46, 12.69], [1.45, 3.37, 14.01], [1.58, 6.18, 14.79], [1.52, 8.97, 15.7], [1.49, 2.35, 16.67], [1.5, 5.2, 17.67], [1.5, 8.0, 18.59], [1.49, 1.41, 19.55], [1.49, 4.2, 20.48], [1.49, 7.06, 21.46], [1.49, 0.45, 22.37], [4.47, 0.45, 3.06], [4.47, 7.06, 3.97], [4.47, 4.2, 4.95], [4.47, 1.42, 5.89], [4.46, 8.01, 6.83], [4.46, 5.21, 7.76], [4.46, 2.35, 8.75], [4.41, 8.95, 9.75], [4.44, 6.21, 10.82], [4.47, 3.35, 11.41], [4.45, 0.5, 12.69], [4.49, 3.35, 14.0], [4.46, 6.17, 14.6], [4.43, 8.96, 15.7], [4.47, 2.33, 16.67], [4.47, 5.2, 17.67], [4.47, 8.01, 18.6], [4.47, 1.41, 19.55], [4.47, 4.2, 20.48], [4.47, 7.06, 21.46], [4.47, 0.45, 22.37], [7.45, 0.45, 3.06], [7.45, 7.06, 3.97], [7.45, 4.2, 4.95], [7.44, 1.42, 5.89], [7.44, 8.01, 6.84], [7.44, 5.22, 7.76], [7.45, 2.36, 8.75], [7.45, 8.98, 9.67], [7.37, 6.18, 10.61], [7.47, 3.37, 11.41], [7.5, 0.48, 12.72], [7.47, 3.38, 14.01], [7.37, 6.18, 14.82], [7.45, 8.98, 15.76], [7.45, 2.36, 16.68], [7.44, 5.21, 17.68], [7.44, 8.01, 18.59], [7.45, 1.41, 19.54], [7.45, 4.2, 20.48], [7.45, 7.06, 21.46], [7.45, 0.45, 22.37], [0.0, 7.96, 2.08], [0.0, 5.11, 3.06], [0.0, 2.35, 4.02], [-0.0, 8.94, 4.96], [0.0, 6.12, 5.86], [-0.0, 3.31, 6.85], [0.0, 0.49, 7.77], [0.01, 7.09, 8.67], [0.0, 4.31, 9.62], [0.0, 1.45, 10.64], [0.01, 8.01, 11.39], [0.0, 8.01, 14.01], [-0.0, 1.46, 14.79], [0.0, 4.32, 15.8], [0.01, 7.08, 16.76], [0.01, 0.48, 17.66], [0.0, 3.3, 18.58], [0.0, 6.11, 19.57], [0.0, 8.94, 20.47], [-0.0, 2.35, 21.4], [0.0, 5.1, 22.37], [-0.0, 7.96, 23.35], [2.98, 7.96, 2.08], [2.98, 5.1, 3.05], [2.98, 2.35, 4.03], [2.98, 8.94, 4.96], [2.98, 6.11, 5.85], [2.98, 3.3, 6.86], [2.98, 0.48, 7.78], [2.99, 7.09, 8.71], [2.99, 4.34, 9.64], [2.97, 1.45, 10.64], [2.98, 5.03, 12.71], [2.97, 8.09, 13.83], [2.98, 1.45, 14.75], [2.99, 4.28, 15.78], [3.0, 7.06, 16.72], [2.98, 0.47, 17.65], [2.98, 3.3, 18.57], [2.98, 6.11, 19.57], [2.98, 8.94, 20.47], [2.98, 2.35, 21.4], [2.98, 5.1, 22.37], [2.98, 7.96, 23.35], [5.96, 7.96, 2.08], [5.96, 5.11, 3.06], [5.96, 2.35, 4.02], [5.96, 8.94, 4.95], [5.96, 6.12, 5.86], [5.96, 3.3, 6.85], [5.95, 0.48, 7.77], [5.93, 7.08, 8.68], [5.94, 4.29, 9.63], [5.95, 1.44, 10.66], [5.94, 8.08, 11.42], [5.94, 5.08, 12.69], [5.96, 8.08, 13.98], [5.97, 1.45, 14.78], [5.94, 4.29, 15.8], [5.94, 7.08, 16.75], [5.95, 0.47, 17.66], [5.96, 3.3, 18.58], [5.96, 6.11, 19.57], [5.96, 8.94, 20.47], [5.96, 2.35, 21.4], [5.96, 5.1, 22.37], [5.96, 7.96, 23.35], [0.0, 5.5, 12.71]], "top_of_the_easiest_route_A": [[1.49, 8.92, 0.0], [1.49, 6.07, 1.3], [1.49, 3.24, 1.94], [1.49, 3.24, 23.49], [1.49, 6.07, 24.12], [4.47, 8.92, 0.0], [4.47, 6.07, 1.3], [4.47, 3.24, 1.94], [4.47, 3.24, 23.49], [4.47, 6.07, 24.12], [7.45, 8.92, 0.0], [7.45, 6.07, 1.3], [7.45, 3.24, 1.94], [7.45, 3.24, 23.49], [7.45, 6.07, 24.12], [0.0, 4.36, 0.0], [0.0, 1.32, 1.29], [0.0, 1.32, 24.13], [2.98, 4.36, 0.0], [2.98, 1.32, 1.29], [2.98, 1.32, 24.13], [5.96, 4.36, 0.0], [5.96, 1.32, 1.29], [5.96, 1.32, 24.13], [1.49, 0.45, 3.06], [1.48, 7.06, 3.98], [1.48, 4.22, 4.96], [1.5, 1.44, 5.86], [1.48, 8.0, 6.88], [1.47, 5.24, 7.8], [1.49, 2.35, 8.76], [1.41, 8.95, 9.76], [1.41, 6.22, 10.84], [1.5, 3.34, 11.42], [1.62, 0.73, 12.71], [1.54, 3.32, 14.03], [1.56, 6.07, 14.75], [1.49, 8.95, 15.77], [1.51, 2.33, 16.71], [1.51, 5.2, 17.67], [1.5, 7.98, 18.58], [1.5, 1.4, 19.55], [1.5, 4.2, 20.48], [1.5, 7.05, 21.45], [1.49, 0.44, 22.37], [4.46, 0.45, 3.06], [4.46, 7.06, 3.98], [4.46, 4.22, 4.96], [4.43, 1.44, 5.86], [4.45, 8.0, 6.87], [4.45, 5.24, 7.78], [4.44, 2.37, 8.75], [4.49, 8.95, 9.72], [4.49, 6.22, 10.82], [4.45, 3.35, 11.41], [4.51, 0.47, 12.72], [4.47, 3.34, 14.02], [4.5, 6.2, 14.62], [4.52, 8.93, 15.72], [4.49, 2.34, 16.72], [4.49, 5.2, 17.67], [4.49, 7.99, 18.58], [4.48, 1.4, 19.55], [4.48, 4.2, 20.48], [4.48, 7.05, 21.45], [4.47, 0.44, 22.37], [7.44, 0.45, 3.06], [7.44, 7.06, 3.97], [7.44, 4.22, 4.96], [7.44, 1.44, 5.86], [7.43, 8.0, 6.83], [7.43, 5.22, 7.78], [7.43, 2.39, 8.73], [7.42, 9.12, 9.39], [7.41, 5.99, 10.79], [7.42, 3.32, 11.43], [7.36, 0.83, 12.81], [7.45, 3.34, 14.05], [7.46, 6.12, 14.67], [7.48, 8.92, 15.67], [7.47, 2.33, 16.7], [7.46, 5.2, 17.66], [7.46, 7.98, 18.56], [7.46, 1.4, 19.55], [7.46, 4.2, 20.48], [7.46, 7.05, 21.45], [7.45, 0.44, 22.37], [-0.0, 7.96, 2.08], [-0.0, 5.11, 3.06], [-0.01, 2.36, 4.02], [-0.0, 8.94, 4.96], [-0.01, 6.13, 5.89], [-0.01, 3.32, 6.86], [0.02, 0.51, 7.72], [-0.05, 7.1, 8.82], [-0.0, 4.3, 9.68], [-0.02, 1.42, 10.65], [0.03, 4.96, 12.77], [0.03, 1.4, 14.8], [0.02, 4.25, 15.79], [0.02, 7.05, 16.66], [0.01, 0.46, 17.65], [0.02, 3.29, 18.58], [0.01, 6.11, 19.55], [0.01, 8.92, 20.46], [0.01, 2.34, 21.4], [0.0, 5.1, 22.36], [0.0, 7.96, 23.34], [2.97, 7.96, 2.08], [2.97, 5.11, 3.07], [2.97, 2.37, 4.02], [2.97, 8.94, 4.97], [2.96, 6.13, 5.88], [2.96, 3.32, 6.86], [2.96, 0.49, 7.78], [2.95, 7.08, 8.75], [2.96, 4.32, 9.67], [2.98, 1.43, 10.65], [2.94, 8.07, 11.45], [2.99, 5.12, 12.71], [2.93, 8.08, 14.0], [3.01, 1.43, 14.82], [3.01, 4.27, 15.8], [3.0, 7.05, 16.73], [3.0, 0.46, 17.66], [3.0, 3.29, 18.59], [2.99, 6.1, 19.56], [2.99, 8.92, 20.47], [2.99, 2.34, 21.41], [2.98, 5.1, 22.37], [2.98, 7.96, 23.35], [5.95, 7.97, 2.08], [5.95, 5.11, 3.06], [5.95, 2.36, 4.02], [5.94, 8.94, 4.96], [5.95, 6.12, 5.88], [5.94, 3.32, 6.86], [5.9, 0.51, 7.72], [5.94, 7.1, 8.77], [5.93, 4.31, 9.66], [5.94, 1.41, 10.63], [7.61, 8.21, 11.5], [5.95, 5.03, 12.74], [6.05, 8.07, 13.85], [5.96, 1.44, 14.82], [5.97, 4.29, 15.79], [5.97, 7.05, 16.68], [5.98, 0.45, 17.65], [5.98, 3.29, 18.58], [5.98, 6.11, 19.55], [5.97, 8.92, 20.46], [5.96, 2.34, 21.4], [5.96, 5.1, 22.36], [5.96, 7.96, 23.34], [0.13, 7.97, 13.37]]}, "notes_on_the_results": {"doubts": ["For Nb in place of Rh, with one Rh vacancy, at the boundary: its route along [1-30] passes a form with an atom on another element's site, and such routes weren't sought systematically.", "For Nb in place of Rh, with one Rh vacancy, at the boundary: its highest hop along [1-30] moves 3 atoms at once, by 7.0 Å in all, in a cell only 8.9 Å wide, so its barrier may depend on that width.", "For Nb in place of Rh, with one Rh vacancy, in the perfect crystal: the final single point at its lowest form is magnetic, which lowers it by 0.11 eV in r²SCAN, and it wasn't relaxed in that state."]}, "run_times": ["search for forms and paths on the learned potential PET-MAD (155 atoms): 3,149 s on 16 vCPUs (AMD EPYC 9755).", "r²SCAN relaxations of forms, paths and saddles in the DFT code, 16 runs (155 atoms): 19 to 194 s each on one H100.", "force constants on the learned potential PET-MAD, from which DFT's optimiser starts, 13 runs (155 atoms): 47 to 238 s each on 8 vCPUs (AMD EPYC 9755).", "search for forms and paths on the learned potential PET-MAD, 12 runs (127 to 155 atoms): 1 to 1,786 s each on 8 vCPUs (AMD EPYC 9755).", "r²SCAN single point, with a search for lower electronic states, in the DFT code, 17 runs (127 to 432 atoms): 25 to 126 s each on one H100.", "PBEsol stresses of the perfect crystal, for its lattice, in the DFT code (2 atoms): 10 s on 16 vCPUs (AMD EPYC).", "PBEsol single point, with a search for lower electronic states, in the DFT code, 6 runs (127 to 155 atoms): 19 to 26 s each on one H100.", "RPBE stresses of the perfect crystal, for its lattice, in the DFT code (2 atoms): 8 s on 16 vCPUs (AMD EPYC).", "RPBE single point, with a search for lower electronic states, in the DFT code, 6 runs (127 to 155 atoms): 22 to 40 s each on one H100.", "r²SCAN single point, with a search for lower electronic states, in the DFT code (156 atoms): 38 s on one H200.", "PBEsol single point, with a search for lower electronic states, in the DFT code (156 atoms): 18 s on one H200.", "RPBE single point, with a search for lower electronic states, in the DFT code (156 atoms): 21 s on one H200.", "r²SCAN relaxations of forms, paths and saddles in the DFT code, 4 runs (127 atoms): 452 to 1,046 s each on 8 vCPUs (AMD EPYC 9755).", "r²SCAN single point, with a search for lower electronic states, in the DFT code (128 atoms): 207 s on 16 vCPUs (AMD EPYC).", "PBEsol single point, with a search for lower electronic states, in the DFT code (128 atoms): 87 s on 16 vCPUs (AMD EPYC).", "RPBE single point, with a search for lower electronic states, in the DFT code (128 atoms): 80 s on 16 vCPUs (AMD EPYC).", "r²SCAN relaxation (127 atoms): 424 s on 8 vCPUs (AMD EPYC 9755).", "r²SCAN relaxation (431 atoms): 28 s on one H100."]}